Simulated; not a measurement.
{"formula": "Zr5Sn3Te", "space_group": "P6_3/mcm", "property": "electric field gradients and quadrupole couplings", "method": {"name": "r²SCAN", "program": "dft", "known_error": "In our tests on 74 crystals, 83 quadrupole couplings of various elements lay typically 10% from the measured ones, and within 25% four times in five, though small ones can be far off."}, "notes": ["The gradients are for atoms at rest. Vzz is the tensor's principal value of largest size. A coupling is the size of eQVzz/h, for the isotope's tabulated quadrupole moment Q (Stone, IAEA, INDC(NDS)-0833, 2021). A site's number counts its element's sites in the structure's order.", "Spin–orbit coupling is left out, which can move the gradients at and beside Sn and Te. In our tests it moved some heavy elements' by next to nothing, and Bi's in Bi₂Se₃ by over half."], "caution": "Some of these results are doubtful; see the notes after them.", "values": {"sites": {"Zr1": {"Vzz_1e21_V_per_m2": -2.34, "asymmetry": 0.0, "Vzz_axis": "along c (towards a neighbouring Zr)", "isotope": "91Zr", "quadrupole_coupling_size_MHz": 9.95, "highest_NQR_line_MHz": 2.98}, "Zr2": {"Vzz_1e21_V_per_m2": 4.23, "asymmetry": 0.82, "Vzz_axis": "along c", "isotope": "91Zr", "quadrupole_coupling_size_MHz": 18.0, "highest_NQR_line_MHz": 4.91}, "Sn": {"Vzz_1e21_V_per_m2": 9.53, "asymmetry": 0.41}, "Te": {"Vzz_1e21_V_per_m2": 6.46, "asymmetry": 0.0}}}, "structure": {"cell": {"a": 8.755, "c": 6.117}, "sites": [["Zr", "4d", "1/3", "2/3", 0], ["Zr", "6g", 0.2782, 0, 0.25], ["Sn", "6g", 0.6095, 0, 0.25], ["Te", "2b", 0, 0, 0]], "relaxed_in": "r²SCAN", "starting_structure": "a guess, made by putting other elements into another crystal's structure, and relaxing or resizing it with learned potentials"}, "ground_state": {"method": "r²SCAN", "program": "dft", "energy_above_hull_meV_per_atom": 47, "magnetic_order": "none"}, "notes_on_the_results": {"notes": ["At Sn and Te, a coarser mesh of k-points may change the gradient by up to a quarter, or by 0.04 × 10²¹ V/m² where it is small.", "Where the asymmetry is near 1, Vzz's sign and axis say little."]}, "run_times": {"this_property": ["r²SCAN single point with electric field gradients, 2 runs (18 atoms): 23 s (288 k-points) and 25 s (704 k-points) on 16 vCPUs (Intel Xeon)."]}}